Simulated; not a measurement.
{"formula": "AuInGa", "space_group": "F-43m", "property": "plasma frequency and Fermi velocity", "method": {"name": "r²SCAN", "program": "The DFT code and BoltzTraP2 26.3.1", "known_error": "In our tests on 28 metals, its plasma frequencies missed the measured ones by 13% in the median and were mostly too high, most of all in the magnets Fe and FeSn, at 1.7 and 2.6 times the measured."}, "notes": ["BoltzTraP2 interpolated the bands from 120 irreducible k-points. The sums over the Fermi surface are at 300 K, without spin–orbit coupling. The plasma frequency is Drude's, unscreened. All electrons are taken to have one mean free path λ, which isn't calculated. Correlations that make electrons heavier are left out."], "caution": "The crystal's structure or ground state is in some doubt; see the notes after the results.", "structure": {"cell": {"a": 6.365}, "sites": [["Au", "4a", 0, 0, 0], ["In", "4c", 0.25, 0.25, 0.25], ["Ga", "4d", 0.75, 0.75, 0.75]], "relaxed_in": "r²SCAN", "starting_structure": "a calculated one from the Alexandria database"}, "values": {"plasma_frequency_eV": 7.62, "rms_fermi_velocity_1e5_m_per_s": 12.6, "resistivity_times_mean_free_path_1e-16_ohm_m2": 11.1}, "ground_state": {"method": "r²SCAN", "program": "dft", "energy_above_hull_meV_per_atom": 33, "magnetic_order": "none"}, "notes_on_the_results": {"notes": ["On their own k-mesh, these sums have 0.30 states per eV and atom at the Fermi level.", "The remaining notes are on the crystal's structure and ground state.", "Another structure of this formula, one from OQMD in space group P4/nmm, lies 18 meV per atom below the crystal."]}, "run_times": {"this_property": ["r²SCAN single point with band energies, 3 runs (3 atoms, 9×9×9 k-mesh): from 6 s (bands at 47 k-points) to 11 s (bands at 320 k-points) on 4 vCPUs (AMD EPYC), summing to 24 s.", "BoltzTraP2, band interpolation and Boltzmann transport, 2 runs (3 atoms, 4 bands): 7 s (47 irreducible k-points) and 7 s (120 irreducible k-points) on 4 vCPUs (Intel Xeon).", "Together these used 2.5 vCPU-minutes."]}}